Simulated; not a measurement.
{"formula": "EuThPd2", "space_group": "P2_1/m", "property": "Mössbauer parameters", "of": {"nucleus": "151Eu"}, "method": {"name": "r²SCAN", "program": "dft", "known_error": "In our tests its isomer shifts missed 26 measured ones by 1.3 mm/s on average, of a range of 14."}, "notes": ["The parameters are for atoms at rest. Velocities are for the γ ray of 21.54 keV. The coupling is eQVzz, for the ground level's tabulated quadrupole moment Q of +903 mb (Stone, IAEA, INDC(NDS)-0833, 2021).", "The isomer shift is against EuF₃, from the density at the nucleus by a straight line that is fitted to the measured shifts of 26 sites. It spreads the shifts of Eu(II) about half as widely again as they are measured. For Eu(III) it has held only in oxides and a fluoride. Beside Cl and Br, r²SCAN left that ion partly divalent, and its shift 4 mm/s too low. We haven't compared this nucleus's calculated couplings with measured ones.", "Spin–orbit coupling is left out, which can move the gradients at and beside Eu and Th. In our tests it moved some heavy elements' by next to nothing, and Bi's in Bi₂Se₃ by over half.", "The gradients are those of the magnetic state, whose order, uneven filling of the orbitals or slight distortion can give a site a gradient or an asymmetry that the structure's symmetry forbids.", "In a metal, Eu that is really trivalent or of intermediate valence can come out too nearly divalent, with a shift that is several mm/s too low.", "The remaining notes are on the crystal's structure and ground state.", "r²SCAN puts Eu's filled 4f levels too high, which narrows the gap of a compound of divalent Eu or closes it, and its volume can be 5% too small.", "r²SCAN can choose the wrong magnetic order in a metal."], "caution": "The crystal's structure or ground state is in some doubt; see the notes after the results.", "structure": {"cell": {"a": 5.844, "b": 4.607, "c": 7.903, "beta": 109.77}, "sites": [["Eu", "2e", 0.2331, 0.25, 0.4362], ["Th", "2e", 0.2213, 0.25, 0.9278], ["Pd", "2e", 0.6555, 0.25, 0.2617], ["Pd", "2e", 0.6875, 0.25, 0.821]], "relaxed_in": "r²SCAN", "starting_structure": "a guess, made by putting other elements into another crystal's structure, and relaxing or resizing it with learned potentials"}, "values": {"sites": {"Eu": {"isomer_shift_mm_per_s": -5.8, "quadrupole_coupling_mm_per_s": 3.61, "Vzz_1e21_V_per_m2": 2.88, "asymmetry": 0.55, "Vzz_axis": "at 13° to its shortest bond (to Pd)"}}}, "ground_state": {"method": "r²SCAN", "program": "dft", "energy_above_hull_meV_per_atom": 0, "magnetic_order": "antiferromagnetic", "kind_of_order_is_decided_in_this_method": false}, "notes_on_the_results": {"notes": ["No hyperfine field is given, since in our tests at Eu and Gd its contact part was 3 to 8 times the whole measured field.", "The remaining notes are on the crystal's structure and ground state.", "The magnetic order is undecided, since the lowest states are too close to rank with confidence.", "Spin–orbit coupling takes the ground state's density of states at the Fermi level from 0.77 to 0.95 per eV per atom. So large a change may come from a sharp peak, and is then unreliable."]}, "run_times": {"this_property": ["r²SCAN single point with electric field gradients, 2 runs (16 atoms, spin-polarised): 3.9 min (224 k-points) and 9.0 min (480 k-points) on 16 vCPUs (Intel Xeon)."]}}